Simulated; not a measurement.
{"conductor": "TiN (rock salt)", "boundary": "Σ9 (111)/(-1-15)[1-10] asymmetric tilt boundary", "disorientation_deg": 38.9, "series": ["The resistance of grain boundaries in TiN (rock salt): the misorientation of the (114) twin, on other planes through [1-10]", "The resistance of the Σ9 (111)/(-1-15)[1-10] asymmetric tilt boundary in cubic conductors"], "method": "Landauer transmission at zero bias between two semi-infinite perfect crystals, from plane-wave PAW DFT in our DFT code, in r²SCAN, PBEsol and LAK (the meta-GGA of Lebeda, Aschebrock and Kümmel), all on one structure. The junction's potential comes from a slab of 120 atoms, with about 15 Å or more of each crystal, k-points that span 57 Å or more, Fermi–Dirac occupations at 300 K and no search for lower electronic states. Each crystal's potential comes from a bulk run of its own. The plane waves fade out smoothly around 510 eV in r²SCAN, 480 eV in PBEsol and 570 eV in LAK. The conductance per area, G, is averaged over the electrons' energies at 300 K, with the atoms at rest, and is summed over 389 inequivalent k-points in r²SCAN, which the program refined. With G₁ and G₂ the perfect crystals' ballistic conductances, the specific resistance is 1/G − (1/G₁ + 1/G₂)/2, a formula that takes the arriving electrons' directions to be randomised. 1 fΩ m² is 10⁻¹⁵ Ω m². In r²SCAN, PBEsol and LAK we left out the program's second self-consistent run, at 300 K and on refined k-points.", "structure_found_by": "The clean boundary is flat, ordered and at 0 K. 967 trials on interatomic potentials, ranked by the learned potential PET-MAD, proposed its forms, at the crystal's own composition. r²SCAN relaxed the best in a periodic bicrystal, whose boundaries are about 14 Å apart, and this is the lowest that ended soundly, or the simplest that ties with it. It was then set between two perfect crystals at r²SCAN's lattice, which were held at the offset of that bicrystal's grains, and r²SCAN relaxed the 20 Å between them again, in a slab with about 7 Å or more of each.", "tests": "On 15 ordered grain boundaries in 11 conductors, 25 Å of each crystal in the slab changed the resistance by at most 0.5%. Relaxing a region about 10 Å thicker around each of those boundaries changed its resistance by at most 2%. As a second code, SIESTA with TBtrans repeated 200 of our smaller ordered boundaries in PBEsol, on the same structures and by the same formula. Of those, 95 had a guest, and 183 were drawn at random. It gave no result on 2 more. Our DFT code's whole resistance differed from SIESTA's by a median 1.3%, and by at most 20%.", "lab_check": "We found no usable measurement of the resistance of a boundary or fault in such a compound. On elemental metals' clean boundaries this method missed its lab check, as in earlier studies, since real polycrystals resisted up to several times as much.", "doubts": ["Some of these results are doubtful; see the notes after them."], "results": {"r²SCAN": {"specific_resistance_fOhm_m2": 1.73, "conductance_per_fOhm_m2": 0.3948, "perfect_crystal's_ballistic_conductance_per_fOhm_m2": {"lower grain": 1.32, "upper grain": 1.18}, "percent_of_channels_reflected": {"lower grain": 70.1, "upper grain": 66.6}, "percent_that_must_reflect_for_want_of_a_channel_at_the_same_wavevector_of_this_cell": {"lower grain": 19.0, "upper grain": 10.0}, "program's_estimate_of_the_k_sum's_error_in_the_conductance_percent": 0.8}, "PBEsol": {"specific_resistance_fOhm_m2": 1.72, "conductance_per_fOhm_m2": 0.3969, "perfect_crystal's_ballistic_conductance_per_fOhm_m2": {"lower grain": 1.32, "upper grain": 1.18}, "percent_of_channels_reflected": {"lower grain": 69.9, "upper grain": 66.3}, "percent_that_must_reflect_for_want_of_a_channel_at_the_same_wavevector_of_this_cell": {"lower grain": 20.0, "upper grain": 10.0}, "change_in_the_resistance_on_every_other_k_point_percent": 0.1}, "LAK": {"specific_resistance_fOhm_m2": 1.73, "conductance_per_fOhm_m2": 0.3946, "perfect_crystal's_ballistic_conductance_per_fOhm_m2": {"lower grain": 1.32, "upper grain": 1.19}, "percent_of_channels_reflected": {"lower grain": 70.1, "upper grain": 66.7}, "percent_that_must_reflect_for_want_of_a_channel_at_the_same_wavevector_of_this_cell": {"lower grain": 19.0, "upper grain": 10.0}, "program's_estimate_of_the_k_sum's_error_in_the_conductance_percent": 0.8}}, "range_across_methods_as_percent_of_their_mean": 1.0, "resistivity_that_one_such_boundary_across_a_line_every_10_nm_would_add_uOhm_cm": {"r²SCAN": 17.3, "PBEsol": 17.2, "LAK": 17.3}, "copper_calculated_likewise": {"boundary": "Σ5 (210)[001] symmetric tilt boundary", "specific_resistance_fOhm_m2": {"r²SCAN": 0.142, "PBEsol": 0.14, "LAK": 0.146}, "this_boundary's_over_that": {"r²SCAN": 12, "PBEsol": 12, "LAK": 12}}, "the_boundary": {"about": "In r²SCAN, for the clean boundary in the periodic bicrystal. A bond joins unlike atoms within 2.64 Å. An atom is disturbed if its neighbours lie, as a root mean square, over a tenth of the shortest bond from their places in either grain.", "lattice_constants_A": [4.232, 4.232, 4.232], "energy_J_m2": 2.459, "excess_volume_A3_per_A2": 0.53, "repeat's_area_A2": 23.3, "the_boundary's_plane_is": "no mirror or glide plane", "disturbed_atoms_per_nm2": 55.9, "net_bonds_missing_per_nm2": 17.2, "shortest_distances_A": {"bicrystal": {"N–N": 2.45, "N–Ti": 1.9, "Ti–Ti": 2.73}, "bulk": {"N–N": 2.99, "N–Ti": 2.12, "Ti–Ti": 2.99}}}, "its_electrons": {"method": "r²SCAN", "percent_reflected_at_0.15_eV_below_the_Fermi_level_at_it_and_0.15_eV_above": [70, 68, 67], "least_and_most_Bader_charge_e": {"between_the_crystals": {"Ti": [1.51, 1.91], "N": [-1.9, -1.58]}, "in_the_lower_crystal": {"Ti": 1.83, "N": -1.83}}}, "structure": {"repeat_in_the_plane_A": [[2.9926, 0.0, 0.0], [1.4963, 7.775, 0.0]], "lower_crystal": {"fills_the_heights_below_A": 3.68, "vectors_A": [[1.4963, -2.5917, 0.0], [2.9926, 0.0, 0.0], [1.4963, -0.8639, 2.4435]], "atoms_A": [["Ti", 1.496, 5.183, 6.735], ["N", 1.496, 5.183, 10.4]]}, "atoms_between_A": [["Ti", 2.993, 6.049, 4.278], ["Ti", 1.496, 3.453, 4.285], ["Ti", 2.993, 0.864, 4.277], ["N", 1.496, 6.91, 5.511], ["N", 2.993, 4.321, 5.511], ["N", 1.496, 1.731, 5.514], ["Ti", 1.496, 5.172, 6.74], ["Ti", 1.496, 0.011, 6.725], ["Ti", 2.993, 2.601, 6.746], ["N", 2.993, 6.038, 7.94], ["N", 2.993, 0.868, 7.951], ["N", 1.496, 3.458, 7.971], ["Ti", 1.496, 6.891, 9.147], ["Ti", 1.496, 1.734, 9.173], ["Ti", 2.993, 4.309, 9.217], ["N", 1.496, 0.004, 10.327], ["N", 1.496, 5.163, 10.414], ["N", 2.993, 2.613, 10.441], ["Ti", 2.993, 6.112, 11.547], ["Ti", 2.993, 0.843, 11.573], ["Ti", 1.496, 3.428, 11.795], ["N", 1.496, 1.584, 12.736], ["N", 1.496, 7.001, 12.74], ["N", 2.993, 4.405, 12.986], ["Ti", 1.496, 5.47, 13.862], ["Ti", 2.993, 0.937, 14.304], ["N", 1.496, 2.18, 15.113], ["Ti", 2.993, 3.535, 15.51], ["N", 1.496, 5.002, 15.845], ["Ti", 2.993, 6.462, 16.279], ["N", 2.993, 0.11, 16.539], ["Ti", 1.496, 1.472, 17.007], ["N", 2.993, 2.981, 17.453], ["Ti", 1.496, 4.46, 17.846], ["N", 2.993, 5.871, 18.264], ["Ti", 1.496, 7.314, 18.667], ["N", 1.496, 0.977, 19.081], ["Ti", 2.993, 2.41, 19.491], ["N", 1.496, 3.85, 19.888], ["Ti", 2.993, 5.285, 20.311], ["N", 1.496, 6.735, 20.696], ["Ti", 1.496, 0.397, 21.128], ["N", 2.993, 1.838, 21.514], ["Ti", 1.496, 3.271, 21.929], ["N", 2.993, 4.719, 22.332], ["Ti", 1.496, 6.16, 22.737], ["N", 2.993, 7.595, 23.161]], "upper_crystal": {"fills_the_heights_above_A": 23.346, "vectors_A": [[2.9926, 0.0, 0.0], [1.4963, 7.775, 0.0], [0.0, 2.8796, 0.8145]], "atoms_A": [["Ti", 2.993, 5.296, 20.291], ["N", 2.993, 1.84, 21.513]]}}, "notes_on_the_results": {"doubts": ["Few or none of the search's random starts led straight to this form, so a lower one may well exist.", "In the transmission's longer slab r²SCAN leaves a force of 0.24 eV/Å on a relaxed atom."]}, "run_times": ["r²SCAN relaxation between two leads, in our DFT code (82 atoms): 79 s on 32 vCPUs (AMD EPYC).", "r²SCAN transmission in our DFT code (120 atoms): 1,245 s on 32 vCPUs (Intel Xeon).", "PBEsol transmission in our DFT code (120 atoms): 861 s on 32 vCPUs (Intel Xeon).", "LAK transmission in our DFT code (120 atoms): 1,417 s on 32 vCPUs (AMD EPYC 9755)."]}